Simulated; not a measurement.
{"formula": "NaSc(SeO3)2", "space_group": "Pnma", "property": "the band gap in LAK, TASK, mTASK or HLE17, semilocal stand-ins for a hybrid", "method": {"name": "a meta-GGA made for gaps, starting from the crystal as relaxed in r²SCAN", "program": "VASP 6.6.1", "settings": {"functional": "mTASK"}, "run_in": "mTASK", "in_general": "Each meta-GGA is self-consistent on the ground state's structure and magnetic order, without spin–orbit coupling. Against measured gaps, our mean signed errors for s–p semiconductors and for insulators over 4.5 eV were: TASK +0.1 and −0.5 eV, mTASK +0.4 and +0.5, LAK −0.2 and −2.4, HLE17 −0.3 and −1.7, and r²SCAN −0.6 and −2.5. All were low for oxides with empty d shells, and TASK averaged −0.7 in oxides and fluorides. VASP gives the levels, and our own scripts find the band edges. Any check in GPAW calls Libxc through a wrapper of our own for LAK and HLE17, and makes some of its PAW files afresh."}, "values": {"band_gap_in_mTASK_in_eV": 5.32, "excess_of_the_least_direct_gap_over_the_band_gap_in_mTASK_in_eV": 0.01}, "structure": {"cell": {"a": 12.793, "b": 5.497, "c": 8.149}, "sites": [["Na", "4c", 0.1073, 0.25, 0.0129], ["Sc", "4c", 0.4008, 0.25, 0.2008], ["Se", "4c", 0.2081, 0.25, 0.4952], ["Se", "4c", 0.4293, 0.25, 0.7826], ["O", "4c", 0.336, 0.25, 0.4383], ["O", "4c", 0.476, 0.25, 0.9766], ["O", "8d", 0.0037, 0.5131, 0.1974], ["O", "8d", 0.2102, 0.0079, 0.625]], "relaxed_in": "r²SCAN", "starting_structure": "a measured one from the Crystallography Open Database"}, "notes_on_the_results": {"notes": ["Band gap in mTASK, by VASP, on the structure that r²SCAN gave: 5.32 eV, indirect, from Γ to a point near k = (0, 0, 0.35). At their nearest, the two edges' k-points lie 0.27 Å⁻¹ apart. The least direct gap is 5.34 eV, at Γ. Here k is in the reciprocal axes of the conventional cell.", "Band gap in r²SCAN itself, by our DFT code in the ground state: 4.32 eV, indirect, from Γ to the zone-boundary point k = (0, 0, 0.5)."]}, "run_times": {"this_calculation": ["VASP, mTASK ground state and band-edge search (40 atoms, 24 k-points): 36 min on 16 vCPUs (Intel Xeon)."]}}